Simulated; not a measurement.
{"title": "On β-ZrF₄(100) with one added ZrF₄ unit, one Zr atom takes 1 PEt₃", "sort": "ligand addition", "process": "A model of a step in thermal atomic layer etching. Materials and reagents are varied systematically, so this pair needn't be a known or workable etch.", "surface": "β-ZrF₄(100) with one added ZrF₄ unit. The reacting atom is the added Zr. As prepared it has 6 F as neighbours, of which 2 F are terminal. But the starting surface here is a rebuilt form that a search found, 0.06 eV below the prepared one in r²SCAN+rVV10, in which the Zr atom has 6 F as neighbours.", "notation": "Each energy is that of its equation's right side less the left, so it's negative where energy is released. What isn't in square brackets is a gas. PEt₃ is triethylphosphine.", "series": [{"series": "On fluorides and fluorinated surfaces, a metal atom takes 1 PEt₃", "what_changes": "the surface", "here": "β-ZrF₄(100) with one added ZrF₄ unit"}, {"series": "On β-ZrF₄(100) with one added ZrF₄ unit, one Zr atom takes 1 of a neutral base", "what_changes": "the ligand", "here": "PEt₃"}, {"series": "On β-ZrF₄(100) with one added ZrF₄ unit, one Zr atom takes one PEt₃ after another", "what_changes": "their number", "here": 1}], "method": {"slab": "The slab was cut from the crystal, at r²SCAN+rVV10's lattice, as a stoichiometric and nonpolar one whose ending the learned potential PET-MAD chose. Both its sides were relaxed in r²SCAN+rVV10 before its lowest atoms were held. One formula unit was then put on top, in the lowest place that the potential found, as a model of a rough surface. A search with that potential then led to a lower form of its top, which DFT confirmed and relaxed. For this record DFT relaxed all but the 54 held atoms of the slab's 165 (Zr₃₃F₁₃₂), in a periodic cell of 12.59 by 12.59 Å at 75° (1.54 nm²) that is 35 Å high.", "dft": "Plane-wave PAW DFT in our DFT code, with a cutoff of 570 eV (around which the plane waves fade out), the Γ point alone, Gaussian smearing of 0.02 eV and a dipole correction. Each gas is one molecule in a box, at the same cutoff. Structures were converged on r²SCAN+rVV10's own forces, to 0.03 eV/Å unless a doubt says otherwise, by our optimiser, in which a learned potential only chooses the next point. Each energy is then a single point with a search for lower electronic states, magnetic ones included. The values in HSE06-D3(BJ), rev-vdW-DF2, RPBE and ωB97M-V are such single points on r²SCAN+rVV10's structures, and not those methods' own minima or saddles. RPBE has no dispersion term, so can put a state that dispersion binds, as it does a large adsorbed molecule, far too high.", "search": "Each changed surface was searched with the potential PET-MAD-S 1.6, learned from r²SCAN without spin, with D3(BJ) added, in 144 to 480 relaxations from random starts, short hot dynamics, ligands placed anew and hops of anions. Only forms in which every ligand is whole and bonded to the reacting atom, and no other metal atom has moved by over 1.6 Å, were counted. Those counts include a deeper search, from new starts and with more moves of anions, for the surface without its Zr atom and 4 F. The vacancy was also searched without the limit on moves, which gained 0.1 eV at most. More starts were then made from these states' forms and their relatives' (with other ligands, or more or fewer, on this slab or a like one), and most were first relaxed and ranked with a second learned potential. Such a start led DFT to the given form of [the starting surface] and [the surface with 1 PEt₃ on its Zr atom]. This record's counts and times leave out that ranking, and the starts that weren't kept. Molecules' shapes and spins were searched with the learned potential OrbMol-v2. DFT relaxed the lowest one or few of each, and its own lowest is given. A lower form may exist.", "crystal": "The bulk crystal is ZrF₄ in the space group C2/c, relaxed in r²SCAN+rVV10, with a 3×3×4 mesh of k-points."}, "known_errors": ["This sort of step hasn't been checked against measurements on surfaces.", "A search with twice the effort and another seed led DFT to a form of one of the changed surfaces over 0.1 eV lower in 11 of 46 repeated cases (by up to 1.33 eV). Those repeats were made without any deeper search. On halides, slabs with 1.5 to 2.1 times the atoms changed 12 cases' energies by 0.076 eV on average (2.1% of their mean size), and by at most 0.22. VASP, on the same structures and where it found the same total moments, changed 26 cases' energies by 0.035 eV on average (1.3% of their mean size), and by at most 0.18. A finer k-mesh changed 24 cases' energies by 0.007 eV on average (0.2% of their mean size), and by at most 0.08.", "With two or more ligands on the atom, one search alone can miss a far lower form. ", "Molecules and crystals passed our check of the changes between like cases, against measured or tabulated enthalpies, which include the vibrations that these energies lack. r²SCAN+rVV10's mean errors, with their shares of the enthalpies' mean size, were 0.17 eV (5%) for 19 sublimations of halides, 0.10 eV (9%) for 13 gaseous dimers and adducts, 0.31 eV (33%) for 9 gas reactions that each exchange two to four F for Cl (half of it from InF₃ alone) and 0.33 eV (35%) for 4 reactions that form gaseous acetylacetonates. In the first two groups its values mostly lie above the enthalpies. On r²SCAN+rVV10's structures the four shares were 4, 8, 50 and 52% in HSE06-D3(BJ); 11, 10, 39 and 46% in rev-vdW-DF2; 43, 42, 41 and 53% in RPBE; 4, 5, 35 and 24% in ωB97M-V.", "Energies are electronic ones, extrapolated to no smearing, with no zero-point, thermal or entropy terms and no spin–orbit coupling. They hold for this slab and coverage, and the slab's size wasn't varied for this case.", "These are differences between minima. No barrier was calculated, nor any decomposition of the ligands, and each gas is the one written molecule, though some would condense or form larger ones."], "values": [{"quantity": "energy to take up the last ligand", "definition": "[the starting surface] + PEt₃ → [the surface with 1 PEt₃ on its Zr atom]", "eV": {"r²SCAN+rVV10": -1.58, "HSE06-D3(BJ)": -1.77, "rev-vdW-DF2": -1.43, "RPBE": -0.8, "ωB97M-V": -1.47}, "agreement": "The 4 methods with dispersion agree on the sign, and span 0.34 eV, or 22% of r²SCAN+rVV10's value. RPBE, without dispersion, has the same sign as r²SCAN+rVV10."}, {"quantity": "energy for the atom to leave with its ligands", "definition": "[the surface with 1 PEt₃ on its Zr atom] → [the surface without its Zr atom and 4 F] + ZrF₄(PEt₃)", "eV": {"r²SCAN+rVV10": 2.69, "HSE06-D3(BJ)": 2.33, "rev-vdW-DF2": 1.8, "RPBE": -0.58, "ωB97M-V": 2.65}, "agreement": "The 4 methods with dispersion agree on the sign, and span 0.89 eV, or 33% of r²SCAN+rVV10's value. RPBE, without dispersion, has the opposite sign to r²SCAN+rVV10."}, {"quantity": "energy for the atom to leave as its plain halide", "definition": "[the starting surface] → [the surface without its Zr atom and 4 F] + ZrF₄", "eV": {"r²SCAN+rVV10": 2.1, "HSE06-D3(BJ)": 1.54, "rev-vdW-DF2": 1.21, "RPBE": -0.87, "ωB97M-V": 2.12}, "agreement": "The 4 methods with dispersion agree on the sign, and span 0.91 eV, or 43% of r²SCAN+rVV10's value. RPBE, without dispersion, has the opposite sign to r²SCAN+rVV10."}, {"quantity": "energy of the whole removal from this site", "definition": "[the starting surface] + PEt₃ → [the surface without its Zr atom and 4 F] + ZrF₄(PEt₃)", "eV": {"r²SCAN+rVV10": 1.11, "HSE06-D3(BJ)": 0.56, "rev-vdW-DF2": 0.37, "RPBE": -1.38, "ωB97M-V": 1.18}, "agreement": "The 4 methods with dispersion agree on the sign, and span 0.81 eV, or 73% of r²SCAN+rVV10's value. RPBE, without dispersion, has the opposite sign to r²SCAN+rVV10."}, {"quantity": "energy of the whole removal from the bulk crystal", "definition": "[one Zr atom's share of the bulk crystal] + PEt₃ → ZrF₄(PEt₃)", "eV": {"r²SCAN+rVV10": 1.6, "HSE06-D3(BJ)": 1.31, "rev-vdW-DF2": 1.04, "RPBE": -0.13, "ωB97M-V": 1.68}, "agreement": "The 4 methods with dispersion agree on the sign, and span 0.64 eV, or 40% of r²SCAN+rVV10's value. RPBE, without dispersion, has the opposite sign to r²SCAN+rVV10."}], "notes": ["HSE06-D3(BJ), rev-vdW-DF2 and above all RPBE put the prepared surface below the rebuilt one, which shifts their values wherever only one side is rebuilt.", "In the search for the surface with 1 PEt₃ on its Zr atom, the learned potential met a form 0.68 eV below the given one, in which a ligand broke up or bonded to another atom than a metal's, and which DFT didn't calculate. That form was passed over, so the state may be metastable.", "With 1 PEt₃, 1 of the surface's own F has gone to a new site, and that state's energy includes this, on which the methods can differ much."], "states": {"about": "All of these are r²SCAN+rVV10's, unless a key names another method. An atom's number is its place in the cell, and a bonded neighbour is any atom within about 1.3 times the sum of the covalent radii. A slab's gap and edges are those of the whole thin slab at its k-points, surface states and underside included, so they aren't the material's own. Where a molecule has no bound empty level, its LUMO is a state of its box. The dipole is the whole cell's, and is positive where its positive end is on top. Numbers differ from state to state. Positions are those of the reacting atom, its ligands and their bonded neighbours, or of the atoms around a vacancy, with the vacuum along +z.", "each": [{"state": "the starting surface", "formula": "Zr₃₃F₁₃₂", "other_starts_relaxed_by_dft_lie_higher_by_eV": [0.06], "bonded_neighbours_Å": {"Zr161": "F164 1.88, F146 2.00, F165 2.04, F162 2.07, F141 2.07, F163 2.08"}, "bonds_that_tie_it_to_the_surface_Å": {"Zr161": [2.0, 2.04, 2.07, 2.07, 2.08]}, "bader_charges_e": {"Zr161": 2.88}, "gap_eV": {"r²SCAN+rVV10": 5.35, "HSE06-D3(BJ)": 6.89}, "band_edges_from_the_vacuum_eV": {"r²SCAN+rVV10": {"highest_filled": -10.2, "lowest_empty": -4.84}, "HSE06-D3(BJ)": {"highest_filled": -11.37, "lowest_empty": -4.48}}, "dipole_e_Å": 0.36, "positions_Å": "F141 9.02 8.54 17.37; F146 10.94 7.50 18.76; Zr161 9.47 8.69 19.39; F162 7.69 9.72 19.18; F163 10.50 10.39 18.79; F164 9.75 8.88 21.24; F165 8.31 7.00 19.41"}, {"state": "the surface with 1 PEt₃ on its Zr atom", "formula": "Zr₃₃PC₆H₁₅F₁₃₂", "other_starts_relaxed_by_dft_lie_higher_by_eV": [0.04, 0.13, 0.13, 0.16], "bonded_neighbours_Å": {"Zr161": "F162 1.91, F163 1.98, F146 2.03, F165 2.05, F141 2.09, P166 2.76"}, "bonds_that_tie_it_to_the_surface_Å": {"Zr161": [1.98, 2.03, 2.05, 2.09]}, "ligands'_bonds_to_metal_atoms_Å": ["PEt₃: P166–Zr161 2.76"], "rise_from_its_starting_place_Å": 0.33, "bader_charges_e": {"Zr161": 2.74, "P166": 1.57, "sum over the ligands": 0.29}, "gap_eV": {"r²SCAN+rVV10": 3.32, "HSE06-D3(BJ)": 4.27}, "band_edges_from_the_vacuum_eV": {"r²SCAN+rVV10": {"highest_filled": -6.99, "lowest_empty": -3.67}, "HSE06-D3(BJ)": {"highest_filled": -7.58, "lowest_empty": -3.31}}, "dipole_e_Å": 1.34, "positions_Å": "F141 7.75 9.63 18.94; F146 10.63 7.52 18.52; Zr161 9.40 8.61 19.72; F162 8.55 8.75 21.42; F163 10.22 10.21 18.89; F165 8.24 6.97 19.36; P166 11.50 8.59 21.52; C167 10.91 9.18 23.15; C168 10.57 10.67 23.15; C169 12.99 9.56 21.15; C170 14.08 9.51 22.22; C171 11.98 6.85 21.80; C172 10.75 5.94 21.87; H173 10.03 8.59 23.40; H174 11.69 8.96 23.88; H175 10.19 10.97 24.13; H176 9.80 10.91 22.41; H177 11.45 11.29 22.93; H178 12.66 10.59 20.97; H179 13.36 9.19 20.20; H180 14.42 8.48 22.38; H181 14.94 10.09 21.88; H182 13.75 9.92 23.17; H183 12.57 6.79 22.72; H184 12.62 6.56 20.97; H185 10.21 5.92 20.92; H186 10.06 6.24 22.65; H187 11.06 4.91 22.07"}, {"state": "PEt₃", "formula": "PC₆H₁₅", "other_starts_relaxed_by_dft_lie_higher_by_eV": [0.1], "bader_charges_e": {"P1": 1.51}}, {"state": "the surface without its Zr atom and 4 F", "formula": "Zr₃₂F₁₂₈", "other_starts_relaxed_by_dft_lie_higher_by_eV": [0.28], "bonded_neighbours_Å": {"F141": "Zr21 1.88", "F160": "Zr23 1.87", "Zr21": "F141 1.88, F142 1.91, F114 2.12, F111 2.14, F127 2.17, F110 2.21, F128 2.25", "Zr30": "F147 1.87, F128 2.02, F117 2.04, F134 2.04, F139 2.05, F109 2.12", "Zr26": "F148 1.87, F118 2.07, F122 2.08, F120 2.08, F125 2.10, F126 2.15, F121 2.20", "Zr22": "8 F at 2.07 to 2.14"}, "gap_eV": {"r²SCAN+rVV10": 5.56, "HSE06-D3(BJ)": 7.06}, "dipole_e_Å": 0.02, "positions_Å": "Zr21 5.99 9.62 17.95; Zr22 8.85 8.41 15.14; Zr26 12.36 7.21 17.04; Zr30 7.30 5.73 17.91; F141 6.92 10.15 19.50; F160 11.33 11.30 18.92"}, {"state": "ZrF₄(PEt₃)", "formula": "ZrPC₆H₁₅F₄", "other_starts_relaxed_by_dft_lie_higher_by_eV": [0.09], "bonded_neighbours_Å": {"Zr1": "F2 1.92, F4 1.92, F5 1.92, F3 1.92, P6 2.88"}, "bader_charges_e": {"Zr1": 2.72, "F2": -0.71, "F3": -0.72, "F4": -0.72, "F5": -0.72, "P6": 1.56}, "homo_lumo_gap_eV": {"r²SCAN+rVV10": 5.12, "HSE06-D3(BJ)": 6.07}, "positions_Å": "Zr1 7.63 7.58 11.26; F2 6.28 6.58 12.20; F3 8.20 6.24 10.01; F4 6.55 9.01 10.57; F5 8.81 7.98 12.72; P6 9.65 9.05 9.84; C7 9.77 8.58 8.07; C8 8.47 8.85 7.31; C9 9.39 10.87 9.83; C10 10.35 11.70 8.99; C11 11.35 8.83 10.47; C12 11.72 7.36 10.64; H13 9.99 7.51 8.06; H14 10.62 9.09 7.61; H15 8.55 8.50 6.28; H16 7.63 8.33 7.77; H17 8.24 9.91 7.28; H18 8.35 11.02 9.51; H19 9.42 11.17 10.88; H20 11.39 11.57 9.32; H21 10.11 12.76 9.07; H22 10.31 11.43 7.94; H23 12.06 9.34 9.80; H24 11.39 9.34 11.44; H25 11.05 6.87 11.35; H26 11.68 6.82 9.70; H27 12.74 7.26 11.03"}, {"state": "ZrF₄", "formula": "ZrF₄", "bonded_neighbours_Å": {"Zr1": "F5 1.90, F3 1.90, F2 1.90, F4 1.90"}, "bader_charges_e": {"Zr1": 2.75, "F5": -0.69}}]}, "run_times": ["r²SCAN+rVV10 relaxation in our DFT code, with the learned potential PET-MAD choosing the steps, 11 runs (160 to 187 atoms): 61 to 478 s each on 16 vCPUs (AMD EPYC, AMD EPYC 9755, Intel Xeon).", "r²SCAN+rVV10 single point in our DFT code, with a search for lower electronic states, 11 runs (160 to 187 atoms): 142 to 522 s each on 16 vCPUs (AMD EPYC, AMD EPYC 9755, Intel Xeon, Intel Xeon Platinum 8488C).", "search for low forms with the learned potential PET-MAD and D3(BJ), 5 runs (160 to 187 atoms): 2,609 to 4,687 s each on 16 vCPUs (AMD EPYC, Intel Xeon).", "search for low forms with the learned potential PET-MAD and D3(BJ) (165 atoms): 3,458 s on 32 vCPUs (AMD EPYC).", "rev-vdW-DF2 single point in our DFT code, with a search for lower electronic states, 4 runs (160 to 187 atoms): 96 to 234 s each on 16 vCPUs (AMD EPYC, AMD EPYC 9755).", "RPBE single point in our DFT code, with a search for lower electronic states, 4 runs (160 to 187 atoms): 77 to 169 s each on 16 vCPUs (AMD EPYC, AMD EPYC 9755).", "HSE06-D3(BJ) single point in our DFT code, with a search for lower electronic states, 2 runs (165 to 187 atoms): 23 to 28 s each on one H100.", "ωB97M-V single point in our DFT code, with a search for lower electronic states, 2 runs (165 to 187 atoms): 79 to 81 s each on one H100.", "search for a molecule's low forms with the learned potential OrbMol-v2, 3 runs (5 to 27 atoms): 13 to 139 s each on 8 vCPUs (AMD EPYC, Intel Xeon).", "r²SCAN+rVV10 relaxation of a molecule in our DFT code, with the learned potential OrbMol-v2 choosing the steps, 5 runs (5 to 27 atoms): 17 to 107 s each on 16 vCPUs (AMD EPYC, Intel Xeon).", "r²SCAN+rVV10 single point of a molecule in our DFT code, with a search for lower electronic states, 3 runs (5 to 22 atoms): 44 to 63 s each on 8 vCPUs (AMD EPYC).", "rev-vdW-DF2 single point of a molecule in our DFT code, with a search for lower electronic states, 2 runs (5 to 22 atoms): 20 to 40 s each on 8 vCPUs (AMD EPYC).", "RPBE single point of a molecule in our DFT code, with a search for lower electronic states, 2 runs (5 to 22 atoms): 12 to 18 s each on 8 vCPUs (AMD EPYC).", "HSE06-D3(BJ) single point of a molecule in our DFT code, with a search for lower electronic states, 2 runs (5 to 22 atoms): 12 to 15 s each on one H200.", "ωB97M-V single point of a molecule in our DFT code, with a search for lower electronic states, 2 runs (5 to 22 atoms): 14 to 21 s each on one H200.", "HSE06-D3(BJ) single point in our DFT code, with a search for lower electronic states, 2 runs (160 atoms): 21 to 22 s each on one H200.", "ωB97M-V single point in our DFT code, with a search for lower electronic states, 2 runs (160 atoms): 59 to 61 s each on one H200.", "r²SCAN+rVV10 single point of a molecule in our DFT code, with a search for lower electronic states, 2 runs (27 atoms): 123 to 133 s each on 16 vCPUs (AMD EPYC 9755, Intel Xeon).", "rev-vdW-DF2 single point of a molecule in our DFT code, with a search for lower electronic states (27 atoms): 50 s on 16 vCPUs (AMD EPYC).", "RPBE single point of a molecule in our DFT code, with a search for lower electronic states (27 atoms): 32 s on 16 vCPUs (AMD EPYC 9755).", "HSE06-D3(BJ) single point of a molecule in our DFT code, with a search for lower electronic states (27 atoms): 13 s on one H100.", "ωB97M-V single point of a molecule in our DFT code, with a search for lower electronic states (27 atoms): 24 s on one H100.", "r²SCAN+rVV10 single point of the bulk crystal in our DFT code, with a search for lower electronic states (30 atoms): 18 s on 16 vCPUs (AMD EPYC).", "rev-vdW-DF2 single point of the bulk crystal in our DFT code, with a search for lower electronic states (30 atoms): 11 s on 16 vCPUs (AMD EPYC).", "RPBE single point of the bulk crystal in our DFT code, with a search for lower electronic states (30 atoms): 10 s on 16 vCPUs (AMD EPYC).", "HSE06-D3(BJ) single point of the bulk crystal in our DFT code, with a search for lower electronic states (30 atoms): 23 s on one H200.", "ωB97M-V single point of the bulk crystal in our DFT code, with a search for lower electronic states (30 atoms): 36 s on one H200."]}